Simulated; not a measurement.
{"formula": "Sr2AcPaAs4", "space_group": "P2/m", "property": "spin–orbit splittings at the band edges", "method": {"name": "r²SCAN with spin–orbit coupling", "program": "dft", "known_error": "In our tests on 11 semiconductors with no atom heavier than tellurium, r²SCAN's split-off energies were typically 5% under the measured ones (in Carrier and Wei, arXiv:cond-mat/0403409), while its gaps are usually too narrow, and its spin splittings have had only one test against measurement (Sakano et al., arXiv:1205.3005)."}, "notes": ["The bands, and so the gap, were made self-consistent with spin–orbit coupling, with no atom moved.", "The crystal has an inversion, which with time reversal keeps every level twofold, so no band's spins are split.", "Coordinates of k are in the reciprocal axes of the conventional cell.", "The remaining notes are on the crystal's structure and ground state.", "Few compounds of Pa have been made, so a missing competing phase is likelier than usual."], "caution": "The crystal's structure or ground state is in some doubt; see the notes after the results.", "structure": {"cell": {"a": 7.579, "b": 4.381, "c": 7.606, "beta": 109.33}, "sites": [["Sr", "1a", 0, 0, 0], ["Sr", "1f", 0, 0.5, 0.5], ["Ac", "1e", 0.5, 0.5, 0], ["Pa", "1g", 0.5, 0, 0.5], ["As", "2m", 0.2701, 0, 0.7301], ["As", "2n", 0.2785, 0.5, 0.2797]], "relaxed_in": "r²SCAN+rVV10", "starting_structure": "a calculated one from the Alexandria database"}, "values": {"r²SCAN_gap_without_the_coupling_eV": 0.57, "r²SCAN_gap_with_the_coupling_eV": 0.52, "valence_top_at": "zone-boundary point k = (0.5, 0, −0.5)", "conduction_bottom_at": "Γ", "valence_spin_splitting_meV": 0, "valence_spin_splitting_coefficient_α_eV_Å": 0, "conduction_spin_splitting_meV": 0, "conduction_spin_splitting_coefficient_α_eV_Å": 0}, "ground_state": {"method": "r²SCAN+rVV10", "program": "dft", "energy_above_hull_meV_per_atom": 40, "magnetic_order": "none"}, "notes_on_the_results": {"notes": ["Without the coupling, the conduction edge at Γ has three levels within 477 meV. With it, the second pair of levels there lies 266 meV higher than the first, and the third 730 meV higher. The closest fit to one threefold level has a split-off energy of 506 meV, with the reverse of the coupling's sign in p orbitals. That doesn't count as a value, since they may be unrelated f levels of Ac or Pa.", "Without the coupling, the valence edge isn't a threefold level that lies clear of the other bands, so it gets no split-off energy.", "The remaining notes are on the crystal's structure and ground state.", "At its size, the gap in r²SCAN+rVV10 is typically 20 to 40% too narrow, by our tests, and can be under half the real one."]}, "run_times": {"this_property": ["r²SCAN single point, 2 runs (8 atoms): 22 s (48 k-points) and 40 s (144 k-points) on 4 vCPUs (Intel Xeon).", "r²SCAN single point with band energies (8 atoms, 96 k-points, bands at 134 k-points): 26 s on 16 vCPUs (Intel Xeon).", "r²SCAN single point with band energies (8 atoms, 96 k-points, bands at 10 k-points): 35 s on 4 vCPUs (Intel Xeon).", "r²SCAN+SOC single point with band energies (8 atoms, 54 k-points, with a search for the band edges over many further k-points): 3.0 min on 16 vCPUs (Intel Xeon).", "Together these used 62 vCPU-minutes."]}}